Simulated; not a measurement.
{"material": "R-3m YOF(0001) on graphene", "what": "A dielectric film's permittivity, and the inverse capacitance of its ideal interface, calculated in r²SCAN+rVV10", "check_against_measurements": "The interface capacitance from this method failed its check against measurements, so it is only an ideal, abrupt interface's and shouldn't be taken for a real device's. On six measured capacitors it did worse than guessing, being about 60 m²/F too low for two of amorphous Al₂O₃, for which sapphire stood in, and from 7 too low to 9 too high for the others. The permittivities were far better than guessing, but also missed the bars that were set beforehand: the static one through a few crystals with soft modes, and the electronic one narrowly.", "cell": {"method": "Both lattices are from r²SCAN+rVV10 in VASP, and the channel is strained to fit the film. This is the pair's smallest fit, whose faces needn't be those that would grow. The learned potential PET-MAD, with D3's dispersion, relaxed 32 placings and chose the endings and how the two lie, on a thicker channel that was then cut to one layer. r²SCAN+rVV10 in our DFT code then relaxed the stack to 0.01 eV/Å, within any symmetry that it nearly had, and with the channel's furthest plane of atoms held where that potential left it. The DFT runs have no spin. It wasn't searched for unstable modes, and nothing tests whether the two would react.", "film": {"bulk_lattice_lengths_A": [3.786, 3.786, 18.832], "atoms": 72, "thickness_between_outer_atoms_A": 23.7, "plane_at_the_interface_before_relaxing": "3 F"}, "channel": {"bulk_lattice_lengths_A": [2.456, 2.456, 6.64], "atoms": 14, "thickness_between_outer_atoms_A": 0.0, "plane_at_the_interface_before_relaxing": "14 C", "strain_in_the_plane": "+0.9% and +0.9%"}, "shortest_distance_across": "3.04 Å, from the channel's C to the film's F"}, "warnings": ["The film meets the channel with a bare cut of its crystal, whose atoms lack neighbours. A real, passivated face may lie further off, and each Å of vacuum adds 11.3 m²/F."], "definitions": "The permittivity is along the film's normal. For a film of thickness t, 1/C per area is t/(ε ε₀) plus this one interface's inverse capacitance, and a capacitor's other interface adds its own. t counts from where the film would begin if all its atoms had the density of its middle, and each Å by which that plane is moved into the film adds 11.29/ε m²/F. A negative value only means that the film acts thinner than t. The added oxide thickness is the same quantity in Å of SiO₂. The channel's quantum capacitance is left out, and is a further term in series, which can be far larger. Here t counts from 2.22 Å above the channel's highest atom. Our DFT code's own output counts t from the input's dielectric_boundary, midway between the two sides, so it prints another value.", "with_relaxed_ions": {"method": "r²SCAN+rVV10, on 6×6 k-points with 0.026 eV of Fermi–Dirac smearing. A charged sheet over the film draws in 3×10¹² electrons per cm², and the values come from a straight line through the potential's change in the film. The ions relax in its field, at 0 K, with the film free along its normal and in shear but clamped in its plane. Constant forces cancel those that the first relaxation left.", "program": "Our DFT code (PAW, 500 eV)", "known_error": "The permittivity was a median of 4% from measurements at room temperature, on 39 crystals, but four of the five measured above 30 came out 18 to 110% too high. The inverse capacitance failed its check, and in trials on about 40 stacks a thicker film, a tighter relaxation or an electrode's finer k-mesh moved it by up to 0.8 m²/F, but for one that then fell into another structure.", "warnings": ["Some of these results are doubtful; see the notes after them."], "errors_from_the_lines_bend_and_any_leak_alone": {"permittivity": 0.8, "inverse_capacitance_m2_per_F": 1.0}, "static_permittivity": 11.3, "inverse_interface_capacitance_m2_per_F": 10.4, "added_oxide_thickness_A": 3.6, "notes_on_the_results": {"warnings": ["The gate stack's results may be inaccurate because the permittivity varies by 7.4% near the middle of the film. Use a thicker film of one material."]}}, "with_frozen_ions": {"method": "r²SCAN+rVV10, on 6×6 k-points with 0.026 eV of Fermi–Dirac smearing. A charged sheet over the film draws in 3×10¹² electrons per cm², and the values come from a straight line through the potential's change in the film. The ions are frozen.", "program": "Our DFT code (PAW, 500 eV)", "known_error": "The permittivity was 5% too high on average, against 36 measured crystals. This inverse capacitance wasn't compared with measurements. A k-mesh twice as fine moved it by up to 0.3 m²/F on ten electrodes. VASP repeated it within 0.5 on five of the six stacks that had a value in both codes.", "warnings": ["Some of these results are doubtful; see the notes after them."], "why_null": "The inverse capacitance's own estimated error is 1.7 m²/F.", "errors_from_the_lines_bend_and_any_leak_alone": {"permittivity": 0.1, "inverse_capacitance_m2_per_F": 2.0}, "electronic_permittivity": 3.11, "inverse_interface_capacitance_m2_per_F": null, "added_oxide_thickness_A": null, "notes_on_the_results": {"warnings": ["The gate stack's results may be inaccurate because the permittivity varies by 3.5% near the middle of the film. Use a thicker film of one material."]}}, "bulk_crystal": {"method": "The dielectric response of the film's bulk crystal in r²SCAN+rVV10, along the film's normal, at 0 K and in a fixed cell", "program": "our DFT code", "known_error": "Against measurements, the electronic value was 5% too high on average (41 crystals). The static one was a median of 5% off (43), but up to 60% too high where a mode is soft, and over three times too high in rutile.", "pressure_at_this_lattice_GPa": 0.0, "static_permittivity": 11.3, "electronic_permittivity": 3.11}, "structure": {"about": "As relaxed above. The first 72 atoms are the film's.", "cell_in_the_plane_A": [[0.0, 6.558], [-5.679, -3.279]], "symbols": "F Y O O Y F F Y O O Y F F Y O O Y F F Y O O Y F F Y O O Y F F Y O O Y F F Y O O Y F F Y O O Y F F Y O O Y F F Y O O Y F F Y O O Y F F Y O O Y F C C C C C C C C C C C C C C", "positions_A": "-3.79 2.20 32.66; -5.68 3.29 31.60; -1.89 1.11 31.04; -1.89 3.29 29.35; -1.89 1.11 28.79; -3.79 2.20 27.74; -1.89 1.11 26.38; -3.79 2.20 25.34; -3.79 0.01 24.78; -3.79 2.20 23.06; -5.68 3.29 22.51; -1.89 1.11 21.46; -1.89 3.29 20.10; -1.89 1.11 19.06; -3.79 2.20 18.50; -1.89 1.11 16.79; -3.79 2.20 16.23; -3.79 0.01 15.19; -3.79 2.20 13.83; -5.68 -3.26 12.78; -1.89 1.11 12.22; -1.89 3.29 10.53; -1.89 1.11 9.97; -3.79 2.20 8.93; -5.68 -1.08 32.66; -1.89 3.29 31.60; -3.79 4.39 31.04; -3.79 0.01 29.35; -3.79 -2.17 28.79; -5.68 -1.08 27.74; -3.79 4.39 26.38; -5.68 -1.08 25.34; -5.68 3.29 24.78; 0.00 2.20 23.06; -1.89 3.29 22.51; -3.79 4.39 21.46; -3.79 0.01 20.10; -3.79 4.39 19.06; -5.68 -1.08 18.50; -3.79 4.39 16.79; -5.68 -1.08 16.23; -5.68 3.29 15.19; -5.68 -1.08 13.83; -1.89 3.29 12.78; -3.79 -2.17 12.22; -3.78 0.01 10.53; -3.79 -2.17 9.97; 0.00 2.20 8.93; -1.89 -1.08 32.66; -3.79 0.01 31.60; -5.68 1.11 31.04; -5.68 -3.26 29.35; 0.00 4.39 28.79; -1.89 5.48 27.74; 0.00 4.39 26.38; -1.89 5.48 25.34; -1.89 3.29 24.78; -1.89 5.48 23.06; -3.79 0.01 22.51; -5.68 1.11 21.46; 0.00 6.57 20.10; -5.68 1.11 19.06; -1.89 5.48 18.50; 0.00 4.39 16.79; -1.89 5.48 16.23; -1.89 3.29 15.19; -1.89 -1.08 13.83; -3.79 0.01 12.78; 0.00 4.39 12.22; -5.68 -3.26 10.53; 0.00 4.39 9.97; -1.89 5.48 8.93; 0.00 4.39 6.02; -4.33 0.64 6.01; -3.25 1.58 6.00; -1.89 1.11 6.00; -4.06 -0.77 6.01; -2.70 -1.23 6.00; -0.81 2.04 6.00; -5.14 -1.70 6.00; -1.62 -0.30 6.00; -0.27 5.79 6.01; -2.43 3.92 6.01; -1.08 3.45 6.01; -4.87 3.45 6.01; -3.52 2.98 6.00"}, "run_times": ["structure search with the learned potential PET-MAD and D3 (128 atoms): 481 s on 16 vCPUs (AMD EPYC).", "r²SCAN+rVV10 relaxation of the stack in our DFT code (86 atoms): 103 s on 16 vCPUs (AMD EPYC).", "r²SCAN+rVV10 gating of the stack with frozen ions in our DFT code (86 atoms): 209 s on 16 vCPUs (AMD EPYC).", "r²SCAN+rVV10 gating of the stack with relaxed ions in our DFT code (86 atoms): 640 s on 16 vCPUs (AMD EPYC).", "r²SCAN+rVV10 dielectric response of the bulk crystal in our DFT code (6 atoms): 47 s on 16 vCPUs (AMD EPYC)."]}